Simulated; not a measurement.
{"formula": "KHg2InSe4", "space_group": "I222", "property": "spin–orbit splittings at the band edges", "method": {"name": "r²SCAN with spin–orbit coupling", "program": "dft", "known_error": "In our tests on 11 semiconductors with no atom heavier than tellurium, r²SCAN's split-off energies were typically 5% under the measured ones (in Carrier and Wei, arXiv:cond-mat/0403409), while its gaps are usually too narrow, and its spin splittings have had only one test against measurement (Sakano et al., arXiv:1205.3005)."}, "notes": ["The bands, and so the gap, were made self-consistent with spin–orbit coupling, with no atom moved.", "Coordinates of k are in the reciprocal axes of the conventional cell.", "The remaining notes are on the crystal's structure and ground state.", "The gap in r²SCAN+rVV10 is typically 20 to 30% too narrow, by our tests."], "structure": {"cell": {"a": 6.949, "b": 8.11, "c": 8.534}, "sites": [["K", "2a", 0, 0, 0], ["Hg", "4j", 0, 0.5, 0.1839], ["In", "2c", 0, 0, 0.5], ["Se", "8k", 0.2177, 0.1869, 0.3265]], "relaxed_in": "r²SCAN+rVV10", "starting_structure": "a calculated one from the Alexandria database"}, "values": {"r²SCAN_gap_without_the_coupling_eV": 1.57, "r²SCAN_gap_with_the_coupling_eV": 1.55, "valence_top_at": "near k = (0.07, 0.01, 1)", "conduction_bottom_at": "Γ", "valence_spin_splitting_meV": 43, "valence_spin_splitting_coefficient_α_eV_Å": 0.35, "conduction_spin_splitting_meV": 0, "conduction_spin_splitting_coefficient_α_eV_Å": 0.1}, "ground_state": {"method": "r²SCAN+rVV10", "program": "dft", "energy_above_hull_meV_per_atom": 18, "magnetic_order": "none"}, "notes_on_the_results": {"notes": ["Without the coupling, neither edge is a threefold level that lies clear of the other bands, so no split-off energy is given.", "Spins at the valence edge: the band's two branches lie 43 meV apart. The edge lies 0.061 Å⁻¹ from the zone-boundary point k = (0, 0, 1), where time reversal makes them meet, and 11 meV higher than the band there. Near that point they part by 2αk, with a linear coefficient α of 0.35 eV Å along [1 0 0], 0.26 along [0 0 1], and next to nothing at right angles to both. The spins turn the opposite way to k as k goes round the point, in Dresselhaus's pattern. Their component along any one axis makes up at most 66% of their squared length, with each direction of k weighted by its splitting squared. Rashba's pattern makes up 0% of the spins' squared length, with the same weights.", "Spins at the conduction edge: the band's two branches lie within 1 meV of each other. Near Γ they part by 2αk, with a linear coefficient α of 0.10 eV Å along [1 0 0] and next to nothing across it. The spins keep mostly to one axis, along [1 0 0]. Their component along it makes up 97% of their squared length, with each direction of k weighted by its splitting squared. Rashba's pattern makes up 0% of the spins' squared length, with the same weights."]}, "run_times": {"this_property": ["r²SCAN single point, 2 runs (8 atoms): 13 s (45 k-points) and 30 s (192 k-points) on 4 vCPUs (Intel Xeon).", "r²SCAN single point with band energies, 2 runs (8 atoms, 45 k-points): 13 s (bands at 51 k-points) and 15 s (bands at 8 k-points) on 4 vCPUs.", "r²SCAN+SOC single point with band energies (8 atoms, 45 k-points, with a search for the band edges over many further k-points): 49 s on 16 vCPUs (Intel Xeon).", "Together these used 18 vCPU-minutes."]}}